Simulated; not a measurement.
{"formula": "YRu3Si2", "space_group": "P6/mmm", "property": "phonon-limited electrical resistivity", "method": {"name": "An attempt at harmonic phonons and their coupling to each spin's electrons by linear response in PBEsol, without spin–orbit coupling", "program": "dft", "known_error": "It leaves out magnons and disorder of the spins, and in our tests it gave 0.24 to 0.79 times the measured resistivities of seven magnets that are ordered at 300 K, and Fe's current a polarisation of 21%, against 77% measured in a film (arXiv:2412.20531)."}, "notes": ["It's in PBEsol since we don't run r²SCAN's linear response on magnets."], "caution": "The crystal's structure or ground state is in some doubt; see the notes after the results.", "structure": {"cell": {"a": 5.52, "c": 3.63}, "sites": [["Y", "1a", 0, 0, 0], ["Ru", "3g", 0.5, 0, 0.5], ["Si", "2c", "1/3", "2/3", 0]], "relaxed_in": "r²SCAN", "starting_structure": "a calculated one from the Materials Project"}, "values": {"resistivity_300K_microohm_cm": null}, "ground_state": {"method": "r²SCAN", "program": "dft", "energy_above_hull_meV_per_atom": 113, "magnetic_order": "ferromagnetic", "kind_of_order_is_decided_in_this_method": false}, "notes_on_the_results": {"notes": ["No value is given. PBEsol loses its moments, so the response would be of another state than the ground state's. Either state may be the real one.", "The remaining notes are on the crystal's structure and ground state.", "The magnetic order is undecided, since the lowest states are too close to rank with confidence. DFT often gives a metal weak moments that the real one lacks, so this one's may not be real.", "The ground state leaves out spin–orbit coupling, which is strong on Ru, and can change or remove the moments, and with them the order and any gap."]}, "run_times": {"this_property": ["PBEsol single point, 3 runs (6 atoms): from 4 s (112 k-points, spin-polarised) to 10 s (1,134 k-points, spin-polarised) on 4 vCPUs, summing to 23 s.", "PBEsol relaxation, 2 runs (6 atoms): 7 s (490 k-points, 6 steps) and 9 s (1,134 k-points, 5 steps) on 4 vCPUs (AMD EPYC).", "Together these used 2.6 vCPU-minutes."]}}